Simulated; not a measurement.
{"case": "P in place of Si at the interface of SiO₂ on Si(110), graded model", "method": "The results below are calculated by density functional theory, and not measured. Each follows the name of its functional. The learned potential PET-MAD relaxed 294 starting structures. From its lowest and displacements of the best, r²SCAN in our DFT code (PAW, 500 eV, Gaussian smearing of 0.1 eV) relaxed 32 to 0.02 eV/Å on a shifted 3×3 k-mesh, and gave the listed sites' values on 6×5. The slab has a dipole correction. Its two ends are held, at the distance that PET-MAD's relaxation or else the clean cell gave, unless r²SCAN's stress across it was over 0.3 GPa and so reset that. HSE06, also in our DFT code, ran on the whole cell at r²SCAN's structures. Its value is its difference from r²SCAN on 3×3, added to r²SCAN's. Taking that on 2×2 instead moves the energies and shifts that are given by up to 0.02 eV. For the lower density, only each region's lowest site, and any undistorted rival of a distorted one, were relaxed again by r²SCAN in a wider cell, with spin where they had it and values on 3×3. The meshes leave a change of under about 0.03 eV between the densities unresolved. A site has spin only where a moment is given, but HSE06 also allows it on the others that have no wide gap. Nothing has spin–orbit coupling.", "check_against_measurements": "This method failed its check against measurements: at Si/SiO₂, r²SCAN missed six segregation energies from silicon's interior by 0.46 eV (root mean square), binding all five donors and acceptors 0.4 to 0.5 eV too weakly, and HSE06 did no better. Four energies that involve the oxide's interior put the dopant 2.5 to 4.6 eV too high there, and five potential steps missed measured changes in the band offset, mostly at unknown densities of dopant, by 1.06 eV, against 0.64 eV for guessing no change. No measurement tested the offsets themselves, which site is lowest, or any interface but SiO₂ on Si and on SiC.", "numerical_checks": "In 13 cases at insulators, r²SCAN single points in VASP came within 0.06 eV of our DFT code's for one segregation energy each and any shift, and a finer k-mesh moved those by up to 0.03 eV. A longer search found one lower site for that energy, of N by 0.18 eV, and a form of Se in Si that only a dense sheet can take.", "limits": "This is one ordered interface at 0 K, with one dopant atom in each cell. It has no steps, dislocations, vacancies, clusters or second phases, which can dominate a real sample, and nothing tests whether so much of the dopant would dissolve.", "interface": "Calculated figures here are r²SCAN's, unless another method is named. The slab has 30 Å of Si(110), at r²SCAN's lattice constant (a = 5.444 Å), under 16 Å of SiO₂. The oxide is one small network of SiO₄ tetrahedra, of about 2.3 g/cm³ on average, which stands in for the glass but repeats with the cell. The middle of its widest cage is about 2.9 Å from the nearest atom. No bond dangles, and hydrogen closes both outer faces. The cell has six Si atoms that bond both to O and to the semiconductor, with which they are counted. They lie over 1.9 Å of height, and of them four have one O neighbour and two have three O neighbours. Three O atoms each bridge two of them. It is from 176 networks that were annealed by switching bonds under a model of springs. Of the denser ones with this bonding, the learned potential PET-MAD picked and annealed four of low energy, and r²SCAN's energies chose among those. A real interface has many local structures, and this is only one. It was relaxed in r²SCAN with its top free, and its outer atoms at both ends are held from then on. Two dozen coolings of 3 ps with PET-MAD, which began at 700 to 1900 K, all returned to it.", "definitions": "The segregation energy is that of the cell with P on the lowest site found at the interface, less that with it on the lowest found in one side's interior, both in place of Si. It is negative where the dopant prefers the interface, which reaches from about 4.1 Å under the boundary to 3.4 Å over it. The boundary is the height at which Si, below, meets SiO₂. The energies in sites count from that lowest site at the interface. Every cell is neutral and has one dopant, so in an interior too the dopants form a sheet. Its carriers can pass to the other side, 1 to 2 nm away, so that reference isn't a bulk crystal's at a set Fermi level. The shift, or potential step, is the rise that the dopant gives to the bands of SiO₂ against those of Si, from the electrostatic potential at each side's deep atoms. P was also tried in place of O or as an interstitial, with DFT only where the potential put that near the lowest. Sites that replace different atoms are compared at the chemical potentials that the crystals Si and SiO₂ set, which is the oxygen-poor limit, with silica or germania in the quartz form.", "warnings": ["Some of these results are doubtful; see the notes after them."], "dopant_density_in_1e14_per_cm2": 1.59, "segregation_energy_eV": {"from the interior of Si": {"r2SCAN": -0.01, "HSE06": 0.0}, "from the interior of SiO₂": {"r2SCAN": null, "HSE06": null}}, "potential_step_eV": {"r2SCAN": -0.6, "HSE06": -0.6}, "lowest_site_at_the_interface": {"relaxed_in": "r2SCAN", "place": "the second atomic layer of Si", "sort": "in place of Si", "height_over_the_boundary_A": -3.2, "neighbours": "4 Si at 2.30 to 2.36 Å", "replaces_atom": 10}, "partition_energy_eV": {"inside SiO₂ less inside Si": {"r2SCAN": null, "HSE06": null}}, "at_a_lower_density_in_r2SCAN": {"dopant_density_in_1e14_per_cm2": 0.8, "segregation_energy_eV": {"from the interior of Si": -0.03, "from the interior of SiO₂": null}, "potential_step_eV": -0.47, "neighbours_at_the_interface": "4 Si at 2.31 to 2.36 Å"}, "sites": [{"relaxed_in": "r2SCAN", "place": "the interior of Si", "sort": "in place of Si", "height_over_the_boundary_A": -16.7, "neighbours": "4 Si at 2.34 to 2.35 Å", "replaces_atom": 50, "counts_as_the_interface": false, "energy_eV": {"r2SCAN": 0.01, "HSE06": 0.0}}, {"relaxed_in": "r2SCAN", "place": "the fifth atomic layer of Si", "sort": "in place of Si", "height_over_the_boundary_A": -9.0, "neighbours": "4 Si at 2.33 to 2.35 Å", "replaces_atom": 26, "counts_as_the_interface": false, "energy_eV": {"r2SCAN": 0.02}, "raises_the_upper_ends_levels_against_the_lowers_by_eV": {"r2SCAN": -0.23}}, {"relaxed_in": "r2SCAN", "place": "the second atomic layer of Si", "sort": "in place of Si", "height_over_the_boundary_A": -3.2, "neighbours": "4 Si at 2.31 to 2.38 Å", "replaces_atom": 9, "counts_as_the_interface": true, "energy_eV": {"r2SCAN": 0.01, "HSE06": 0.0}, "potential_step_eV": {"r2SCAN": -0.54, "HSE06": -0.53}}, {"relaxed_in": "r2SCAN", "place": "the second atomic layer of Si", "sort": "in place of Si", "height_over_the_boundary_A": -3.2, "neighbours": "4 Si at 2.30 to 2.36 Å", "replaces_atom": 10, "counts_as_the_interface": true, "energy_eV": {"r2SCAN": 0.0, "HSE06": 0.0}, "potential_step_eV": {"r2SCAN": -0.6, "HSE06": -0.6}}, {"relaxed_in": "r2SCAN", "place": "the second atomic layer of Si", "sort": "in place of Si", "height_over_the_boundary_A": -3.2, "neighbours": "4 Si at 2.31 to 2.35 Å", "replaces_atom": 12, "counts_as_the_interface": true, "energy_eV": {"r2SCAN": 0.17}, "potential_step_eV": {"r2SCAN": -0.55}}, {"relaxed_in": "r2SCAN", "place": "the first atomic layer of Si", "sort": "in place of Si", "height_over_the_boundary_A": -1.4, "neighbours": "1 O at 1.63 Å and 3 Si at 2.29 to 2.38 Å", "replaces_atom": 6, "counts_as_the_interface": true, "energy_eV": {"r2SCAN": 1.13}, "potential_step_eV": {"r2SCAN": -0.8}}, {"relaxed_in": "r2SCAN", "place": "the second atomic layer of Si", "sort": "in place of Si", "height_over_the_boundary_A": -1.2, "neighbours": "4 Si at 2.32 to 2.44 Å", "replaces_atom": 113, "counts_as_the_interface": true, "energy_eV": {"r2SCAN": 0.1}, "potential_step_eV": {"r2SCAN": -0.86}}, {"relaxed_in": "r2SCAN", "place": "the interior of SiO₂", "sort": "in place of O", "height_over_the_boundary_A": 8.2, "neighbours": "2 Si at 2.21 to 2.22 Å", "replaces_atom": 155, "moved_off_that_site_A": 0.9, "moment_muB": {"r2SCAN": 1.0}, "counts_as_the_interface": false, "energy_eV": {"r2SCAN": 1.07}}, {"relaxed_in": "r2SCAN", "place": "the interior of SiO₂", "sort": "in place of Si", "height_over_the_boundary_A": 8.2, "neighbours": "4 O at 1.60 to 1.68 Å", "replaces_atom": 122, "moment_muB": {"r2SCAN": 1.0}, "counts_as_the_interface": false, "energy_eV": {"r2SCAN": 4.83, "HSE06": 4.67}}, {"relaxed_in": "r2SCAN", "place": "the interior of SiO₂", "sort": "in place of Si", "height_over_the_boundary_A": 8.3, "neighbours": "4 O at 1.62 to 1.63 Å", "replaces_atom": 122, "moment_muB": {"r2SCAN": 1.0}, "counts_as_the_interface": false, "energy_eV": {"r2SCAN": 4.89}, "raises_the_upper_ends_levels_against_the_lowers_by_eV": {"r2SCAN": -0.27}}], "change_in_an_electrons_potential_energy": {"about": "In r²SCAN, with the dopant on that lowest site: the median over the other atoms in slices of 4 Å, against the deep atoms of Si.", "height_over_the_boundary_A": [-29, -25, -21, -18, -14, -10, -6, -2, 2, 6, 10, 14], "eV": [0.01, 0.01, 0.0, -0.01, -0.05, -0.13, -0.32, -0.56, -0.6, -0.59, -0.6, -0.6]}, "why_null": ["For r²SCAN's segregation energy from SiO₂, HSE06's segregation energy from SiO₂, r²SCAN's partition energy, HSE06's partition energy and the lower density's energy from SiO₂: such values for the interior of SiO₂ missed measurements by 2.5 eV or more, so the calculated energies in the oxide are given only in sites."], "structures": {"about": "Cartesian positions in Å, both relaxed in r²SCAN. The doped one has the lowest site at the interface, and began from PET-MAD's relaxed structure. Atoms count from 1.", "cell": [[6.668, 0.0, 0.0], [0.0, 9.4299, 0.0], [0.0, 0.0, 60.9979]], "boundary_z": 37.82, "held_atoms": [91, 92, 93, 94, 95, 96, 97, 98, 99, 100, 101, 102, 118, 120, 124, 126, 127, 128, 129, 130, 133, 145, 156, 165], "clean": ["Si 0.567 1.468 48.106", "Si 3.583 3.421 53.250", "Si 2.363 8.650 47.657", "Si 4.360 9.141 45.310", "Si 5.279 6.269 39.639", "Si 2.171 5.567 36.552", "Si 3.274 2.391 34.633", "Si 5.557 3.110 34.696", "Si 3.353 0.015 34.574", "Si 1.094 6.248 34.591", "Si 5.528 5.514 34.767", "Si 1.155 8.598 34.629", "Si 2.209 3.135 32.686", "Si 4.441 6.265 32.781", "Si 4.466 8.627 32.688", "Si 2.220 5.480 32.687", "Si 0.011 0.001 32.736", "Si 6.649 2.363 32.731", "Si 5.549 5.493 30.831", "Si 5.548 3.136 30.798", "Si 1.115 8.644 30.801", "Si 1.103 6.286 30.785", "Si 3.342 9.411 30.773", "Si 3.331 2.338 30.779", "Si 4.442 6.275 28.891", "Si 4.449 8.631 28.855", "Si 0.001 9.424 28.873", "Si 2.218 3.134 28.862", "Si 2.218 5.494 28.866", "Si 6.663 2.351 28.872", "Si 3.331 2.349 26.940", "Si 5.553 3.135 26.946", "Si 3.334 9.421 26.936", "Si 1.108 6.279 26.943", "Si 5.553 5.492 26.959", "Si 1.111 8.637 26.946", "Si 2.220 3.136 25.016", "Si 4.443 6.279 25.029", "Si 4.444 8.636 25.014", "Si 2.220 5.494 25.019", "Si 6.666 9.423 25.021", "Si 6.665 2.350 25.020", "Si 5.554 5.494 23.101", "Si 5.554 3.136 23.095", "Si 1.110 8.638 23.095", "Si 1.109 6.280 23.094", "Si 3.332 9.423 23.091", "Si 3.332 2.350 23.093", "Si 4.443 6.280 21.173", "Si 4.444 8.638 21.168", "Si 6.666 9.424 21.170", "Si 2.221 3.137 21.169", "Si 2.220 5.495 21.170", "Si 6.666 2.352 21.170", "Si 3.332 2.352 19.244", "Si 5.555 3.138 19.245", "Si 3.332 9.424 19.244", "Si 1.109 6.282 19.245", "Si 5.555 5.495 19.247", "Si 1.110 8.639 19.245", "Si 2.221 3.139 17.319", "Si 4.444 6.282 17.321", "Si 4.444 8.639 17.319", "Si 2.221 5.496 17.320", "Si 6.666 9.426 17.320", "Si 6.666 2.353 17.320", "Si 5.555 5.497 15.396", "Si 5.555 3.140 15.395", "Si 1.110 8.640 15.395", "Si 1.110 6.283 15.395", "Si 3.333 9.426 15.395", "Si 3.333 2.354 15.395", "Si 4.444 6.284 13.471", "Si 4.444 8.641 13.470", "Si 6.667 9.427 13.471", "Si 2.222 3.140 13.470", "Si 2.222 5.498 13.471", "Si 6.667 2.355 13.471", "Si 3.334 2.355 11.547", "Si 5.555 3.142 11.547", "Si 3.333 9.428 11.547", "Si 1.110 6.285 11.547", "Si 5.556 5.499 11.547", "Si 1.111 8.642 11.547", "Si 2.221 3.143 9.626", "Si 4.444 6.286 9.626", "Si 4.446 8.642 9.626", "Si 2.223 5.499 9.626", "Si 6.666 9.430 9.626", "Si 0.001 2.356 9.626", "Si 5.557 5.501 7.713", "Si 5.557 3.143 7.713", "Si 1.111 8.644 7.713", "Si 1.111 6.287 7.713", "Si 3.334 0.000 7.713", "Si 3.334 2.357 7.713", "H 4.857 5.996 6.500", "H 6.257 2.648 6.500", "H 0.411 9.139 6.500", "H 1.811 5.792 6.500", "H 4.034 8.935 6.500", "H 2.634 2.852 6.500", "Si 6.418 1.852 45.154", "Si 0.259 4.402 48.715", "Si 2.346 7.737 43.420", "Si 0.923 7.784 38.429", "Si 4.346 6.399 36.691", "Si 4.501 8.812 36.525", "Si 3.590 4.908 43.981", "Si 5.688 4.008 41.790", "Si 1.596 2.778 43.025", "Si 2.206 3.159 36.647", "Si 0.143 9.240 36.651", "Si 5.937 0.711 50.585", "Si 6.625 2.201 36.651", "Si 3.734 1.757 40.960", "Si 3.093 8.274 40.574", "Si 1.174 1.818 52.686", "Si 0.315 7.496 45.558", "Si 0.372 7.428 51.647", "Si 2.491 6.385 49.655", "Si 5.752 4.823 45.959", "Si 5.042 5.104 50.980", "Si 3.822 0.589 52.675", "Si 3.871 2.070 37.960", "H 0.418 1.732 53.941", "H 3.541 4.177 54.505", "H 4.339 8.832 53.365", "H 0.593 7.793 53.045", "O 2.201 0.548 52.576", "O 5.015 1.116 44.850", "O 0.981 3.002 48.362", "O 2.069 3.185 52.666", "O 5.935 1.126 49.021", "O 5.844 4.786 47.569", "O 6.095 4.271 50.087", "O 3.858 0.455 37.638", "O 2.616 3.622 43.957", "O 5.730 4.968 40.485", "O 2.706 6.184 43.600", "O 0.297 1.226 46.535", "O 1.432 5.500 48.815", "O 6.576 8.674 50.731", "O 1.759 0.462 48.503", "O 5.826 6.357 51.617", "O 5.037 2.548 41.501", "O 6.431 7.404 39.507", "O 0.169 1.768 51.427", "O 3.801 5.553 50.061", "O 0.154 5.900 45.423", "O 2.452 1.995 41.908", "O 3.427 9.274 46.617", "O 2.141 8.436 39.276", "O 6.182 3.418 45.329", "O 4.240 5.125 45.458", "O 4.500 4.187 52.180", "O 5.511 8.101 45.724", "O 1.756 6.862 51.020", "O 5.438 2.569 37.777", "O 0.974 8.060 44.201", "O 3.535 8.634 44.030", "O 4.030 6.973 40.387", "O 2.147 8.062 41.863", "O 1.219 7.853 46.839", "O 4.214 1.937 53.514", "O 4.800 4.745 42.921", "O 0.532 3.767 42.305", "O 4.002 0.166 40.816", "O 3.408 2.334 39.487", "O 2.989 7.616 48.728", "O 1.357 6.344 37.779", "O 4.891 5.794 38.137", "O 4.431 0.701 51.171", "O 0.819 1.691 43.951"], "doped": ["Si 0.561 1.466 48.097", "Si 3.583 3.421 53.251", "Si 2.358 8.646 47.640", "Si 4.355 9.137 45.289", "Si 5.274 6.243 39.624", "Si 2.201 5.562 36.495", "Si 3.291 2.395 34.634", "Si 5.581 3.097 34.701", "Si 3.381 0.010 34.574", "P 1.107 6.265 34.593", "Si 5.555 5.495 34.775", "Si 1.184 8.599 34.634", "Si 2.207 3.143 32.716", "Si 4.462 6.283 32.815", "Si 4.488 8.629 32.694", "Si 2.244 5.486 32.725", "Si 0.026 -0.014 32.745", "Si 6.669 2.343 32.753", "Si 5.549 5.485 30.865", "Si 5.556 3.129 30.830", "Si 1.128 8.649 30.817", "Si 1.098 6.298 30.833", "Si 3.347 9.426 30.799", "Si 3.336 2.355 30.807", "Si 4.443 6.282 28.932", "Si 4.457 8.637 28.888", "Si 0.004 9.429 28.902", "Si 2.221 3.139 28.895", "Si 2.224 5.492 28.919", "Si 6.671 2.353 28.904", "Si 3.336 2.352 26.976", "Si 5.556 3.141 26.985", "Si 3.337 9.425 26.974", "Si 1.109 6.284 26.996", "Si 5.554 5.496 27.002", "Si 1.116 8.640 26.982", "Si 2.221 3.140 25.058", "Si 4.444 6.283 25.074", "Si 4.447 8.639 25.055", "Si 2.221 5.497 25.071", "Si 6.668 9.427 25.061", "Si 6.668 2.354 25.062", "Si 5.555 5.497 23.147", "Si 5.556 3.140 23.139", "Si 1.111 8.640 23.138", "Si 1.110 6.283 23.145", "Si 3.333 9.427 23.135", "Si 3.334 2.354 23.136", "Si 4.444 6.283 21.221", "Si 4.445 8.640 21.213", "Si 6.667 9.427 21.215", "Si 2.222 3.141 21.214", "Si 2.221 5.498 21.220", "Si 6.667 2.354 21.215", "Si 3.333 2.355 19.290", "Si 5.556 3.140 19.292", "Si 3.333 9.427 19.290", "Si 1.110 6.284 19.294", "Si 5.555 5.498 19.295", "Si 1.110 8.641 19.291", "Si 2.222 3.141 17.366", "Si 4.444 6.284 17.369", "Si 4.444 8.641 17.366", "Si 2.221 5.498 17.369", "Si 6.667 9.428 17.367", "Si 6.667 2.355 17.367", "Si 5.555 5.499 15.444", "Si 5.556 3.141 15.442", "Si 1.110 8.642 15.442", "Si 1.111 6.285 15.444", "Si 3.333 9.428 15.442", "Si 3.333 2.355 15.442", "Si 4.445 6.285 13.519", "Si 4.444 8.642 13.518", "Si 6.667 9.428 13.518", "Si 2.222 3.142 13.518", "Si 2.222 5.499 13.519", "Si 6.667 2.356 13.518", "Si 3.334 2.356 11.595", "Si 5.556 3.143 11.595", "Si 3.333 9.429 11.595", "Si 1.110 6.286 11.596", "Si 5.556 5.499 11.596", "Si 1.111 8.643 11.595", "Si 2.221 3.144 9.674", "Si 4.444 6.287 9.675", "Si 4.446 8.643 9.674", "Si 2.223 5.499 9.674", "Si 6.666 9.430 9.675", "Si 0.001 2.356 9.675", "Si 5.557 5.501 7.761", "Si 5.557 3.143 7.761", "Si 1.111 8.644 7.761", "Si 1.111 6.287 7.761", "Si 3.334 0.000 7.761", "Si 3.334 2.357 7.761", "H 4.857 5.996 6.549", "H 6.257 2.648 6.549", "H 0.411 9.139 6.549", "H 1.811 5.792 6.549", "H 4.034 8.935 6.549", "H 2.634 2.852 6.549", "Si 6.413 1.848 45.142", "Si 0.252 4.402 48.705", "Si 2.344 7.733 43.398", "Si 0.931 7.760 38.392", "Si 4.372 6.433 36.668", "Si 4.516 8.837 36.527", "Si 3.592 4.904 43.959", "Si 5.685 3.990 41.774", "Si 1.594 2.769 43.010", "Si 2.214 3.161 36.621", "Si 0.157 9.236 36.650", "Si 5.938 0.712 50.585", "Si 6.647 2.201 36.645", "Si 3.729 1.751 40.945", "Si 3.102 8.254 40.558", "Si 1.174 1.818 52.686", "Si 0.312 7.493 45.538", "Si 0.372 7.428 51.647", "Si 2.486 6.386 49.649", "Si 5.751 4.821 45.944", "Si 5.039 5.106 50.978", "Si 3.822 0.589 52.675", "Si 3.891 2.094 37.954", "H 0.418 1.732 53.941", "H 3.541 4.177 54.505", "H 4.339 8.833 53.365", "H 0.593 7.793 53.045", "O 2.201 0.548 52.576", "O 5.010 1.114 44.833", "O 0.973 3.001 48.353", "O 2.069 3.185 52.666", "O 5.935 1.122 49.020", "O 5.842 4.788 47.555", "O 6.086 4.273 50.076", "O 3.860 0.477 37.638", "O 2.618 3.617 43.934", "O 5.722 4.930 40.454", "O 2.708 6.181 43.577", "O 0.282 1.224 46.528", "O 1.427 5.497 48.812", "O 6.575 8.676 50.734", "O 1.758 0.461 48.484", "O 5.826 6.357 51.617", "O 5.034 2.526 41.503", "O 6.452 7.347 39.470", "O 0.170 1.770 51.426", "O 3.798 5.558 50.061", "O 0.154 5.896 45.406", "O 2.445 1.979 41.893", "O 3.423 9.264 46.597", "O 2.169 8.365 39.241", "O 6.180 3.416 45.315", "O 4.240 5.122 45.437", "O 4.500 4.187 52.180", "O 5.507 8.096 45.697", "O 1.754 6.864 51.014", "O 5.466 2.567 37.783", "O 0.973 8.054 44.181", "O 3.532 8.634 44.006", "O 4.063 6.966 40.414", "O 2.143 8.057 41.839", "O 1.211 7.853 46.822", "O 4.214 1.937 53.514", "O 4.802 4.741 42.899", "O 0.530 3.755 42.288", "O 3.992 0.161 40.782", "O 3.415 2.354 39.479", "O 2.981 7.613 48.714", "O 1.342 6.338 37.678", "O 4.824 5.790 38.132", "O 4.431 0.703 51.171", "O 0.820 1.687 43.943"]}, "notes_on_the_results": {"warnings": ["In r²SCAN a site in the second atomic layer of Si is only 0.10 eV over the interface's lowest and gives a shift of −0.86 eV, so the shift hangs on which is taken.", "The doped cell has a partly filled band. So its step includes the band bending in Si by any carriers that balance the dopant's charge, and isn't a change in the band offset."]}, "run_times": ["r²SCAN relaxation in our DFT code, 36 runs (174 to 348 atoms): 93 to 1,599 s each on 16 vCPUs (AMD EPYC).", "search of the dopant's sites with the learned potential PET-MAD (174 atoms): 949 s on 16 vCPUs (AMD EPYC).", "r²SCAN single point in our DFT code, 27 runs (2 to 348 atoms): 4 to 402 s each on 16 vCPUs (AMD EPYC).", "r²SCAN single point in our DFT code, 4 runs (174 to 348 atoms): 276 to 393 s each on 32 vCPUs (AMD EPYC).", "HSE06 single point in our DFT code, 5 runs (174 atoms): 120 to 639 s each on 32 vCPUs (AMD EPYC).", "HSE06 single point in our DFT code, 4 runs (174 atoms): 383 to 433 s each on 60 vCPUs (Intel Xeon).", "HSE06 single point in our DFT code (174 atoms): 115 s on 16 vCPUs (AMD EPYC).", "r²SCAN relaxation in our DFT code (348 atoms): 624 s on 32 vCPUs (AMD EPYC).", "r²SCAN band edges of a bulk crystal in our DFT code, 2 runs (2 atoms): 4 to 5 s each on 16 vCPUs (AMD EPYC).", "HSE06 band edges of a bulk crystal in our DFT code (2 atoms): 6 s on 16 vCPUs (AMD EPYC)."]}